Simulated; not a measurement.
{"formula": "Ti2Fe2CoPtAl2", "space_group": "P-4m2", "property": "altermagnetism and spin splitting", "method": {"name": "r²SCAN", "program": "dft", "known_error": "Its classing of a given order agreed with a second analysis for all 137 antiferromagnets in our tests, so it is as sure as the calculated order and structure."}, "notes": ["The values leave out spin–orbit coupling.", "The remaining notes are on the crystal's structure and ground state.", "r²SCAN puts the magnetic metals Cr, Fe and Co too low in energy beside many of their compounds, so one that has been made can seem unstable, most of all where that element is among its competing phases.", "r²SCAN can give a metal moments that are too large, or that the real one lacks, and can choose the wrong order."], "caution": "The crystal's structure or ground state is in some doubt; see the notes after the results.", "values": {"is_altermagnet": false, "largest_spin_moment_within_a_sphere_μB": 1.59}, "structure": {"cell": {"a": 4.172, "c": 5.987}, "sites": [["Ti", "2g", 0, 0.5, 0.2366], ["Fe", "1a", 0, 0, 0], ["Fe", "1c", 0.5, 0.5, 0.5], ["Co", "1b", 0.5, 0.5, 0], ["Pt", "1d", 0, 0, 0.5], ["Al", "2g", 0, 0.5, 0.7585]], "relaxed_in": "r²SCAN", "starting_structure": "a calculated one from the Open Quantum Materials Database"}, "ground_state": {"method": "r²SCAN", "program": "dft", "energy_above_hull_meV_per_atom": 9, "magnetic_order": "antiferromagnetic"}, "notes_on_the_results": {"notes": ["In the calculated order, spins are opposed in half of the Co–Fe1 pairs at 2.95 Å and in none of the Co–Fe2 pairs at 2.99 Å. An element's sites are numbered as they come in the structure. The real crystal's pattern can be another.", "It isn't an altermagnet, since a translation takes one spin's atoms to the other's, which makes the two spins' bands the same at every k-point. None of the orders that were searched is one.", "The remaining notes are on the crystal's structure and ground state.", "In its magnetic order, a distortion strains the crystal by up to 0.9%, which is averaged out in the structure that is given."]}}